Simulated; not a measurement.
{"subject": "Diffusion of S in place of Rh, with one Rh vacancy, along the coincidence interface of RhAl(110) with O-terminated α-quartz SiO2(0001)", "series": ["Vacancies, alone or with a guest, diffusing along the coincidence interface of RhAl(110) with O-terminated α-quartz SiO2(0001), in which the moving element changes", "Diffusion of S in place of Rh, with one Rh vacancy, along interfaces of RhAl (CsCl type), in which the liner or cap changes"], "method": "Plane-wave PAW r²SCAN, at a cutoff of 540 eV, with no spin–orbit coupling, zero-point energy, tunnelling or entropy. The periodic cell has 224 sites and one defect, 8.4 Å from its images. Its size is fixed, as are the atoms at its second interface, 12.4 Å away through the RhAl and 11.0 Å on the other side. The perfect crystal's cell has 128 sites, and meshes that are about as dense. The perfect crystal's lowest form was also relaxed in r²SCAN in a cell of 432 sites. That changes its lowest energy by -0.27 eV in r²SCAN, and the segregation energies count from there. PBEsol and RPBE take r²SCAN's change. The perfect crystal's barriers are still the smaller cell's. A learned potential proposed the defect's forms and the hops between them, some of several atoms at once, from 4.5 Å into the RhAl, where heights are negative, to 1.0 Å beyond the interface. The guest wasn't tried on the sites of the SiO2 or inside that, where it may lie lower. An optimiser of ours then relaxed on r²SCAN's forces the forms that might be lowest, and the forms and saddles of the lowest routes, aiming at 0.03 eV/Å, on 3 k-points and with a Gaussian smearing of 0.25 eV. Those runs had no spin. It passed by those of the host's hops that the potential, corrected by the case's DFT results, put about 0.3 eV or more under their route's top. For some lesser hop it found only a path that stays under the route's top, and no saddle. Hops in which atoms pass from site to site in a ring round the cell, or that take an antisite about half its width from the rest of the defect, were left out. Each relaxed hop was traced from end to end, in steps that move no atom by more than about 1 Å, so a short one may have no points but its ends and its top. No frequencies were calculated. Each energy is a single point on 21 k-points, with a search for lower electronic states, extrapolated from a smearing of 0.15 eV. There the program solves a few k-points and interpolates to the rest, and the search's trials take a coarser mesh. The other methods are such single points on r²SCAN's deciding structures, on 21 k-points, scaled to their own volume of RhAl: PBEsol (510 eV, lengths × 0.9977) and RPBE (510 eV, lengths × 1.0142). Lengths, charges and moments are r²SCAN's. A route is a chain of hops that carries S on without end, at least partly along the named direction, and its migration barrier is its highest point over that defect's lowest form. A guest and its vacancy or extra atom travel together, within about half the cell's width, so routes on which they part are left out. Of the host's atoms only Rh was sent from site to site, so forms and routes with antisites weren't sought, though any that turned up count. They could raise or lower the barrier. Each migration barrier counts from the lowest state in its own cell, so where the interface binds the mover it can have a higher one than the crystal and still carry more.", "known_errors": "In random cases without a gap, a second search, twice as hard and on another potential, changed the easiest direction's value by 0.03 eV on average (2% of the mean value), and by over 0.1 eV in 4 of 32, and the other direction's by 0.02 eV on average (1% of the mean value), and by over 0.1 eV in 3 of 32. In tests, mostly of metals' grain boundaries, a new search in a cell of about twice the area changed the easiest direction's value by 0.15 eV on average (8% of the mean value), and by over 0.1 eV in 7 of 12, and the other direction's by 0.13 eV on average (6% of the mean value), and by over 0.1 eV in 3 of 11. One ordered boundary or interface at 0 K isn't a real one, which is more disordered and has many routes. ", "lab_check": "This sort missed its lab check, of activation energies along wires' interfaces. Differences between liners or caps were off by 0.39 eV, or 128% of their measured size. Real liners and caps are often amorphous, and ours are crystals.", "clean_interface": {"method": "r²SCAN", "surface_cells_of_wire_and_partner": [10, 6], "angle_between_their_shortest_lattice_vectors_deg": 0.0, "wire_strain_percent": 0, "partner_principal_strains_percent": [0.9, -1.1], "wire_thickness_A": 12.4, "partner_thickness_A": 11.0, "wire_atoms_in_a_full_layer": 20, "wire_atoms_added_at_the_interface": 2, "wires_outer_layers": [{"atoms": 2, "spacing_from_the_partners_first_layer_A": 0.04}, {"atoms": 20, "spacing_from_the_partners_first_layer_A": 2.06}], "pairs_across_the_interface": {"Al-O": {"shortest_A": 1.72, "within_2.24_A": {"pairs_per_nm2": 12.8, "mean_A": 1.83}}, "Al-Si": {"shortest_A": 2.69, "within_2.78_A": {"pairs_per_nm2": 0.8, "mean_A": 2.69}}, "Rh-O": {"shortest_A": 2.26, "within_2.5_A": {"pairs_per_nm2": 2.4, "mean_A": 2.31}}, "Rh-Si": {"shortest_A": 3.27}}, "work_of_parting_one_layer_within_the_wire_J_m2": 3.95, "partner": "Every layer of it has distorted, by 0.22 to 1.19 Å.", "found_by": "learned potentials' searches over translations and the number of the wire's formula units, with the lowest forms relaxed in r²SCAN. The orientation and termination were chosen, and the interface was kept sharp.", "antisites": "The clean interface already has Rh on a site of the crystal's Al (1.0 Å from the plane). Sites here are named by their atoms in the clean cell. So a guest or vacancy in such an atom's place is really on the other sublattice, and its binding includes that antisite's removal, while the other element in its place restores the crystal's order."}, "doubts": ["Some of these results are doubtful; see the notes after them."], "in_the_perfect_crystal": [{"defect": "S in place of Rh, with one Rh vacancy", "searched": {"PET-MAD": {"starts": 22, "forms": 8, "paths": 97}, "r²SCAN": {"forms": 2, "paths": 2, "further_tops_looked_at": 4}}, "forms": [{"form": "A", "S": {"neighbours_A": {"Al": [2.32, 2.32, 2.33, 2.33]}, "next_atom_beyond_those_A": 2.94, "Voronoi_volume_A3": 14.4, "from_the_nearest_Rh_site_A": 0.65, "Bader_charge_e": -1.83}, "emptiest_Rh_site_before_it_was_emptied": {"neighbours_A": {"Al": [2.58, 2.58, 2.58, 2.58, 2.58, 2.58, 2.58, 2.58], "Rh": [2.98, 2.98, 2.98, 2.98, 2.98, 2.98]}, "next_atom_beyond_those_A": 4.21, "Voronoi_volume_A3": 13.2}, "nearest_atom_to_that_site_now_A": 2.33, "S_to_that_A": 2.33, "over_the_lowest_form_eV": {"r²SCAN": 0.0}}, {"form": "B", "S": {"neighbours_A": {"Al": [2.21, 2.21, 2.72, 2.72, 2.73, 2.73], "Rh": [2.47, 2.47]}, "next_atom_beyond_those_A": 3.2, "Voronoi_volume_A3": 13.5, "from_the_nearest_Rh_site_A": 0.87, "Bader_charge_e": -1.57}, "emptiest_Rh_site_before_it_was_emptied": {"neighbours_A": {"Al": [2.58, 2.58, 2.58, 2.58, 2.58, 2.58, 2.58, 2.58], "Rh": [2.98, 2.98, 2.98, 2.98, 2.98, 2.98]}, "next_atom_beyond_those_A": 4.21, "Voronoi_volume_A3": 13.2}, "nearest_atom_to_that_site_now_A": 2.48, "S_to_that_A": 3.34, "over_the_lowest_form_eV": {"r²SCAN": 0.53}}], "main_hops": [{"hop": 1, "between_forms": ["A", "A"], "atoms_that_move_A": [["S", 1.68]], "S_at_the_top": {"neighbours_A": {"Al": [2.23, 2.23, 2.23, 2.23]}, "next_atom_beyond_those_A": 3.39, "Voronoi_volume_A3": 16.0, "Bader_charge_e": -1.8}, "top_over_its_two_ends_eV": {"r²SCAN": [0.35, 0.35]}, "top_over_the_lowest_form_eV": {"r²SCAN": 0.35}}, {"hop": 2, "between_forms": ["B", "A"], "atoms_that_move_A": [["Rh", 3.04]], "Rh_at_the_top": {"neighbours_A": {"Al": [2.31, 2.32, 2.39, 2.4], "S": [2.4]}, "next_atom_beyond_those_A": 3.23, "Voronoi_volume_A3": 16.2, "Bader_charge_e": -1.45}, "top_over_its_two_ends_eV": {"r²SCAN": [2.95, 3.48]}, "top_over_the_lowest_form_eV": {"r²SCAN": 3.48}}], "lowest_route_in_any_direction": {"hops_in_a_repeat": 5, "repeat_A": 2.98, "highest_hop": 2, "migration_barrier_eV": {"r²SCAN": 3.48, "PBEsol": 3.43, "RPBE": 3.08}}}], "at_the_interface": [{"defect": "S in place of Rh, with one Rh vacancy", "searched": {"PET-MAD": {"starts": 292, "forms": 230, "paths": 274}, "r²SCAN": {"forms": 28, "paths": 16, "further_tops_looked_at": 5}}, "forms": [{"form": "A", "S": {"height_A": -0.99, "neighbours_A": {"Rh": [2.31, 2.4, 2.47, 2.52], "Al": [2.66]}, "next_atom_beyond_those_A": 3.04, "Voronoi_volume_A3": 16.9, "from_the_nearest_Rh_site_A": 0.38, "Bader_charge_e": -0.6}, "emptiest_Rh_site_before_it_was_emptied": {"height_A": -1.31, "neighbours_A": {"Al": [2.42, 2.46, 2.59, 2.63, 2.64, 2.67], "O": [2.83, 3.14], "Rh": [2.84, 2.91, 2.96, 2.97]}, "next_atom_beyond_those_A": 3.53, "Voronoi_volume_A3": 15.6}, "nearest_atom_to_that_site_now_A": 2.28, "S_to_that_A": 5.36, "over_the_lowest_form_eV": {"r²SCAN": 0.0}}, {"form": "B", "S": {"height_A": -1.19, "neighbours_A": {"Rh": [2.4, 2.43, 2.44, 2.57, 2.91], "Al": [2.79, 2.92]}, "next_atom_beyond_those_A": 3.13, "Voronoi_volume_A3": 18.8, "from_the_nearest_Rh_site_A": 0.26, "Bader_charge_e": -0.58}, "emptiest_Rh_site_before_it_was_emptied": {"height_A": -1.36, "neighbours_A": {"Al": [2.42, 2.47, 2.51, 2.61, 2.64], "Rh": [2.63, 2.83, 2.89, 2.92, 3.0], "O": [3.02, 3.16]}, "next_atom_beyond_those_A": 3.6, "Voronoi_volume_A3": 15.7}, "nearest_atom_to_that_site_now_A": 2.34, "S_to_that_A": 2.61, "over_the_lowest_form_eV": {"r²SCAN": 0.06}}, {"form": "C", "S": {"height_A": -0.36, "neighbours_A": {"Al": [2.21, 2.53], "Rh": [2.35]}, "next_atom_beyond_those_A": 2.88, "Voronoi_volume_A3": 18.0, "from_the_nearest_Rh_site_A": 1.31, "Bader_charge_e": -1.24}, "emptiest_Rh_site_before_it_was_emptied": {"height_A": -1.03, "neighbours_A": {"Rh": [2.62, 2.63, 2.63, 2.69, 2.71, 2.75], "Al": [2.74, 2.94, 2.94, 3.07, 3.11], "O": [3.12, 3.32, 3.36]}, "next_atom_beyond_those_A": 3.77, "Voronoi_volume_A3": 17.1}, "nearest_atom_to_that_site_now_A": 2.56, "S_to_that_A": 3.59, "over_the_lowest_form_eV": {"r²SCAN": 2.09}}, {"form": "D", "S": {"height_A": -0.7, "neighbours_A": {"Rh": [2.17, 2.31], "Al": [2.45, 2.6]}, "next_atom_beyond_those_A": 3.04, "Voronoi_volume_A3": 17.5, "from_the_nearest_Rh_site_A": 1.08, "Bader_charge_e": -0.81}, "emptiest_Rh_site_before_it_was_emptied": {"height_A": -1.21, "neighbours_A": {"Al": [2.51, 2.52, 2.52, 2.56, 2.63, 2.84], "O": [2.63], "Rh": [2.71, 2.85, 2.93, 2.97, 3.04]}, "next_atom_beyond_those_A": 3.27, "Voronoi_volume_A3": 14.3}, "nearest_atom_to_that_site_now_A": 2.33, "S_to_that_A": 4.27, "over_the_lowest_form_eV": {"r²SCAN": 2.31}}, {"form": "E", "S": {"height_A": -1.06, "neighbours_A": {"Al": [2.35, 2.42, 2.5, 2.61, 2.79], "Rh": [2.49], "O": [2.82, 2.96]}, "next_atom_beyond_those_A": 3.03, "Voronoi_volume_A3": 16.2, "from_the_nearest_Rh_site_A": 0.66, "Bader_charge_e": -1.55}, "emptiest_Rh_site_before_it_was_emptied": {"height_A": -3.25, "neighbours_A": {"Al": [2.54, 2.55, 2.55, 2.56, 2.58, 2.6, 2.79, 2.84], "Rh": [2.83, 2.96, 2.97, 2.98, 2.98, 3.0]}, "next_atom_beyond_those_A": 4.11, "Voronoi_volume_A3": 13.6}, "nearest_atom_to_that_site_now_A": 2.43, "S_to_that_A": 2.81, "host_atoms_well_off_their_sites": 2, "over_the_lowest_form_eV": {"r²SCAN": 2.93}}, {"form": "F", "S": {"height_A": -1.73, "neighbours_A": {"Rh": [2.3, 2.43, 2.45, 2.88], "Al": [2.41, 2.67, 2.72, 2.73]}, "next_atom_beyond_those_A": 2.95, "Voronoi_volume_A3": 15.2, "from_the_nearest_Rh_site_A": 1.84, "Bader_charge_e": -0.94}, "emptiest_Rh_site_before_it_was_emptied": {"height_A": -1.03, "neighbours_A": {"Rh": [2.62, 2.63, 2.63, 2.69, 2.71, 2.75], "Al": [2.74, 2.94, 2.94, 3.07, 3.11], "O": [3.12, 3.32, 3.36]}, "next_atom_beyond_those_A": 3.77, "Voronoi_volume_A3": 17.1}, "nearest_atom_to_that_site_now_A": 1.39, "S_to_that_A": 3.43, "host_atoms_well_off_their_sites": 1, "over_the_lowest_form_eV": {"r²SCAN": 3.18}}, {"form": "G", "S": {"height_A": -1.27, "neighbours_A": {"Al": [2.31, 2.44, 2.48, 2.71, 2.86], "Rh": [2.56], "O": [2.84]}, "next_atom_beyond_those_A": 3.16, "Voronoi_volume_A3": 17.2, "from_the_nearest_Rh_site_A": 0.86, "Bader_charge_e": -1.48}, "emptiest_Rh_site_before_it_was_emptied": {"height_A": -3.25, "neighbours_A": {"Al": [2.54, 2.55, 2.55, 2.56, 2.58, 2.6, 2.79, 2.84], "Rh": [2.83, 2.96, 2.97, 2.98, 2.98, 3.0]}, "next_atom_beyond_those_A": 4.11, "Voronoi_volume_A3": 13.6}, "nearest_atom_to_that_site_now_A": 2.4, "S_to_that_A": 2.4, "over_the_lowest_form_eV": {"r²SCAN": 3.45}}, {"form": "H", "S": {"height_A": -0.91, "neighbours_A": {"Al": [2.32, 2.46, 2.52, 2.55], "Rh": [2.41]}, "next_atom_beyond_those_A": 2.81, "Voronoi_volume_A3": 15.6, "from_the_nearest_Rh_site_A": 0.75, "Bader_charge_e": -1.46, "moment_muB": 0.0}, "emptiest_Rh_site_before_it_was_emptied": {"height_A": -3.25, "neighbours_A": {"Al": [2.54, 2.55, 2.57, 2.57, 2.59, 2.59, 2.71, 2.89], "Rh": [2.84, 2.91, 2.97, 2.97, 2.98, 2.99]}, "next_atom_beyond_those_A": 3.94, "Voronoi_volume_A3": 13.6}, "nearest_atom_to_that_site_now_A": 2.48, "S_to_that_A": 4.74, "host_atoms_well_off_their_sites": 2, "over_the_lowest_form_eV": {"r²SCAN": 3.69}}], "main_hops": [{"hop": 1, "between_forms": ["C", "D"], "atoms_that_move_A": [["S", 4.45], ["Rh", 2.67]], "S_at_the_top": {"height_A": -1.14, "neighbours_A": {"Al": [2.16, 2.17], "Rh": [2.23, 2.32]}, "next_atom_beyond_those_A": 2.97, "Voronoi_volume_A3": 16.4, "Bader_charge_e": -1.18}, "top_over_its_two_ends_eV": {"r²SCAN": [1.47, 1.25]}, "top_over_the_lowest_form_eV": {"r²SCAN": 3.56}}, {"hop": 2, "between_forms": ["F", "G"], "atoms_that_move_A": [["Rh", 2.85], ["Rh", 2.84], ["S", 1.49], ["Al", 1.14]], "S_at_the_top": {"height_A": -1.26, "neighbours_A": {"Al": [2.32, 2.41, 2.54, 2.87], "Rh": [2.35, 2.62]}, "next_atom_beyond_those_A": 2.95, "Voronoi_volume_A3": 15.5, "Bader_charge_e": -1.38}, "top_over_its_two_ends_eV": {"r²SCAN": [1.14, 0.87]}, "top_over_the_lowest_form_eV": {"r²SCAN": 4.33}}, {"hop": 3, "between_forms": ["E", "H"], "atoms_that_move_A": [["Rh", 2.88]], "Rh_at_the_top": {"height_A": -3.12, "neighbours_A": {"Al": [2.32, 2.33, 2.37, 2.46]}, "next_atom_beyond_those_A": 3.03, "Voronoi_volume_A3": 17.5, "Bader_charge_e": -1.53}, "top_over_its_two_ends_eV": {"r²SCAN": [2.52, 1.76]}, "top_over_the_lowest_form_eV": {"r²SCAN": 5.45}}], "lowest_route_along_[001]": {"hops_in_a_repeat": 27, "repeat_A": {"[001]": 14.89, "[1-10]": 0.0}, "highest_hop": 3, "migration_barrier_eV": {"r²SCAN": 5.45, "PBEsol": 5.71, "RPBE": 4.78}}, "lowest_route_along_[1-10]": {"hops_in_a_repeat": 13, "repeat_A": {"[001]": 0.0, "[1-10]": 8.42}, "highest_hop": 1, "migration_barrier_eV": {"r²SCAN": 3.56, "PBEsol": 3.75, "RPBE": 3.09}}}], "result": {"in the perfect crystal": {"migration_barrier_eV": {"r²SCAN": 3.48, "PBEsol": 3.43, "RPBE": 3.08}}, "along [001]": {"migration_barrier_eV": {"r²SCAN": 5.45, "PBEsol": 5.71, "RPBE": 4.78}}, "along [1-10]": {"migration_barrier_eV": {"r²SCAN": 3.56, "PBEsol": 3.75, "RPBE": 3.09}}, "segregation_energy_eV_negative_if_bound": {"r²SCAN": -6.16, "PBEsol": -5.92, "RPBE": -5.41}, "easiest_top_over_the_lowest_state_in_the_perfect_crystal_eV": {"r²SCAN": -2.59, "PBEsol": -2.17, "RPBE": -2.32}, "easiest_direction_less_the_perfect_crystal_eV": {"r²SCAN": 0.08, "PBEsol": 0.33, "RPBE": 0.01}, "agreement": "In r²SCAN and PBEsol the migration barrier is higher along the interface. In RPBE the difference is within 0.05 eV of zero. They span 0.32 eV, or 97% of the largest.", "with_the_segregation_energy_counted": {"about": "That difference plus the segregation energy is the change in the activation energy of the flux that this defect carries, while it's dilute and in equilibrium with the perfect crystal. A strongly bound one soon fills its sites, and then gains less. Another defect may carry more.", "easiest_direction_less_the_perfect_crystal_eV": {"r²SCAN": -6.07, "PBEsol": -5.6, "RPBE": -5.4}, "agreement": "The methods agree on the sign. In r²SCAN, PBEsol and RPBE that flux has a lower activation energy along the interface. They span 0.67 eV, or 11% of the largest."}, "log10_rates": {"about": "The common logarithm of (kT/h) exp(−E/kT), per second, with that migration barrier as E. The prefactor is assumed, and entropies and correlation are left out, so it may be off by a few powers of ten. It's for a defect that is already there.", "at_100_C": {"easiest direction": {"r²SCAN": -35.2, "PBEsol": -37.8, "RPBE": -28.8, "spread": 9.0}, "perfect crystal": {"r²SCAN": -34.1, "PBEsol": -33.4, "RPBE": -28.7, "spread": 5.4}}, "at_400_C": {"easiest direction": {"r²SCAN": -13.5, "PBEsol": -14.9, "RPBE": -10.0, "spread": 4.9}, "perfect crystal": {"r²SCAN": -12.9, "PBEsol": -12.5, "RPBE": -9.9, "spread": 3.0}}}}, "structures": {"of": "S in place of Rh, with one Rh vacancy, at the interface, relaxed in r²SCAN", "cell_A": [[0.0, 8.4245, 0.0], [-14.8926, 0.0, 0.0], [0.5693, 0.2004, 23.4122]], "interface_at_z_A": 11.71, "symbols": "Al Al Al Al Al Al Al Al Al Al Si Si Si Si Si Si O O O O O O O O O O O O Rh Rh Rh Rh Rh Rh Rh Rh Rh Rh Al Al Al Al Al Al Al Al Al Al Al Al Al Al Al Al Al Al Al Al Al Al Al Al Al Al Al Al Al Al Al Al Al Al Al Al Al Al Al Al Al Al Al Al Al Al Al Al Al Al O O O O O O O O O O O O Si Si Si Si Si Si O O O O O O O O O O O O Si Si Si Si Si Si O O O O O O O O O O O O Si Si Si Si Si Si O O O O O O O O O O O O Si Si Si Si Si Si O O O O O O O O O O O O Al Rh Rh Rh Rh Rh Rh Rh Rh Rh Rh Rh Rh Rh Rh Rh Rh Rh Rh Rh Rh Rh Rh Rh Rh Rh Rh Rh Rh Rh Rh Rh Rh Rh Rh Rh Rh Rh Rh Rh Rh Rh Rh Rh Rh Rh Rh Rh Rh Rh S", "lowest_form_A": [[4.72, -5.04, 0.03], [5.04, -0.74, 22.9], [8.15, -4.8, 23.32], [8.23, -0.65, 23.36], [11.28, -4.9, 23.24], [10.59, -0.75, 0.02], [14.21, -4.83, 23.27], [14.55, -0.77, 22.61], [2.4, -5.01, 22.83], [1.74, -0.86, 0.12], [14.71, -5.63, 20.79], [9.77, -5.46, 20.76], [4.69, -5.9, 20.79], [12.27, -1.31, 20.73], [7.25, -1.42, 20.7], [2.27, -1.64, 20.82], [13.47, -5.75, 21.83], [8.57, -5.67, 21.83], [3.28, -5.98, 21.59], [11.27, -1.56, 21.98], [5.92, -1.59, 21.62], [0.87, -1.76, 21.62], [10.96, -4.73, 21.54], [5.82, -5.61, 21.92], [0.83, -4.96, 21.92], [8.46, -0.96, 21.65], [3.32, -1.21, 22.04], [13.46, -0.4, 21.31], [3.17, -7.26, 0.22], [3.1, -3.17, 0.22], [6.03, -7.34, 0.19], [6.08, -2.98, 0.19], [9.06, -7.19, 0.19], [9.14, -3.03, 0.22], [12.22, -7.29, 0.12], [12.11, -3.0, 0.2], [0.2, -7.35, 0.22], [0.26, -3.02, 0.2], [4.66, -2.94, 2.17], [4.67, -7.18, 2.18], [7.64, -2.94, 2.13], [7.62, -7.16, 2.14], [10.64, -2.95, 2.15], [10.64, -7.15, 2.08], [13.6, -2.95, 2.12], [13.61, -7.18, 2.15], [1.7, -2.97, 2.2], [1.69, -7.16, 2.17], [4.69, -0.84, 4.27], [4.67, -5.05, 4.23], [7.64, -0.83, 4.23], [7.66, -5.04, 4.22], [10.64, -0.83, 4.21], [10.63, -5.05, 4.19], [13.61, -0.85, 4.23], [13.62, -5.06, 4.19], [1.71, -0.85, 4.23], [1.7, -5.06, 4.22], [4.69, -7.16, 6.4], [4.67, -2.94, 6.41], [7.66, -7.15, 6.38], [7.66, -2.92, 6.39], [10.64, -7.15, 6.38], [10.63, -2.92, 6.37], [13.63, -7.17, 6.34], [13.61, -2.94, 6.36], [1.72, -7.17, 6.39], [1.72, -2.95, 6.4], [4.69, -5.04, 8.46], [4.66, -0.84, 8.52], [7.64, -5.03, 8.42], [7.69, -0.81, 8.49], [10.6, -5.03, 8.42], [10.6, -0.82, 8.47], [13.6, -5.01, 8.31], [13.69, -0.89, 8.41], [1.68, -5.07, 8.44], [1.75, -0.86, 8.6], [4.73, -2.92, 10.71], [4.68, -7.08, 10.66], [7.64, -2.86, 10.65], [7.69, -7.12, 10.89], [10.67, -2.85, 10.86], [10.56, -7.13, 10.69], [13.53, -3.03, 10.79], [13.1, -1.07, 12.62], [1.53, -3.12, 10.71], [1.7, -7.14, 10.62], [12.29, -5.08, 13.65], [7.83, -3.76, 12.18], [2.17, -3.92, 12.17], [9.42, -0.82, 12.81], [5.02, -8.15, 12.05], [14.68, -0.48, 12.93], [10.78, -7.0, 12.53], [7.27, -6.98, 12.61], [1.55, -7.08, 12.34], [10.32, -3.31, 12.68], [4.4, -2.69, 12.41], [13.42, -2.85, 12.7], [10.38, -8.24, 13.53], [6.08, -7.85, 13.26], [0.92, -7.92, 13.54], [8.85, -3.58, 13.4], [3.36, -3.58, 13.25], [13.23, -3.86, 13.98], [14.64, -4.43, 14.5], [9.44, -5.07, 13.98], [4.14, -4.87, 13.85], [11.89, -0.61, 14.0], [6.69, -0.79, 13.9], [2.12, -0.34, 14.23], [9.97, -7.47, 14.9], [5.29, -7.12, 14.48], [15.11, -7.03, 14.69], [8.11, -2.89, 14.65], [2.66, -2.89, 14.53], [12.58, -2.9, 15.12], [14.7, -5.71, 15.5], [9.54, -5.99, 15.38], [4.59, -5.81, 15.09], [12.1, -1.43, 15.5], [7.16, -1.65, 15.17], [2.23, -1.55, 15.29], [13.26, -5.92, 16.2], [8.1, -6.0, 16.02], [3.28, -6.18, 15.96], [10.66, -1.46, 16.16], [5.82, -2.09, 15.97], [0.79, -1.71, 16.01], [10.66, -5.35, 16.34], [5.64, -5.13, 16.12], [0.87, -5.37, 16.65], [8.1, -0.86, 16.23], [3.33, -1.23, 16.42], [13.24, -0.73, 16.38], [12.05, -5.52, 17.18], [6.96, -5.41, 17.01], [2.37, -5.63, 17.17], [9.42, -1.07, 17.13], [4.79, -1.47, 17.06], [14.63, -1.2, 17.12], [12.37, -4.13, 17.95], [7.47, -4.03, 17.65], [2.92, -4.24, 17.78], [9.73, -8.11, 17.88], [5.27, -0.03, 17.59], [15.18, 0.07, 17.94], [11.9, -6.69, 18.26], [6.76, -6.45, 18.22], [2.33, -6.72, 18.36], [9.3, -2.28, 18.18], [4.68, -2.44, 18.35], [14.36, -2.43, 18.13], [10.84, -7.67, 18.98], [6.02, -7.75, 18.83], [1.29, -7.74, 19.05], [8.41, -3.46, 18.83], [3.76, -3.59, 18.99], [13.47, -3.49, 18.96], [14.44, -4.65, 19.55], [9.34, -4.64, 19.42], [4.68, -4.7, 19.7], [11.59, -0.59, 19.46], [7.07, -0.35, 19.49], [2.18, -0.48, 19.71], [10.17, -6.95, 20.24], [5.0, -7.28, 20.0], [15.34, -6.99, 20.2], [7.53, -2.87, 20.04], [2.75, -3.0, 20.11], [12.77, -2.75, 20.2], [10.9, -5.16, 12.64], [3.19, -5.08, 2.19], [3.21, -0.86, 2.19], [6.18, -5.05, 2.16], [6.16, -0.84, 2.19], [9.14, -5.05, 2.16], [9.14, -0.82, 2.16], [12.13, -5.08, 2.12], [12.11, -0.82, 2.17], [0.21, -5.06, 2.13], [0.2, -0.88, 2.2], [3.19, -2.94, 4.3], [3.19, -7.17, 4.29], [6.17, -2.94, 4.28], [6.16, -7.14, 4.28], [9.14, -2.92, 4.27], [9.15, -7.15, 4.26], [12.12, -2.95, 4.26], [12.12, -7.14, 4.26], [0.21, -2.95, 4.28], [0.22, -7.17, 4.27], [3.19, -0.84, 6.39], [3.19, -5.05, 6.35], [6.18, -0.82, 6.36], [6.16, -5.03, 6.34], [9.15, -0.82, 6.34], [9.14, -5.03, 6.34], [12.12, -0.83, 6.33], [12.11, -5.04, 6.31], [0.23, -0.86, 6.34], [0.22, -5.05, 6.32], [3.22, -7.2, 8.51], [3.19, -2.9, 8.54], [6.17, -7.15, 8.46], [6.17, -2.91, 8.44], [9.15, -7.14, 8.45], [9.14, -2.9, 8.46], [12.21, -7.17, 8.41], [12.11, -2.9, 8.45], [0.28, -7.22, 8.4], [0.22, -2.97, 8.45], [3.15, -5.13, 10.38], [6.18, -5.06, 10.38], [6.2, -0.88, 10.4], [9.12, -5.07, 10.4], [9.21, -0.8, 10.54], [12.06, -5.02, 10.36], [12.23, -0.73, 10.4], [14.86, -5.18, 10.31], [15.09, -1.01, 10.5], [13.21, -6.99, 10.71]], "top_of_the_easiest_route_A": [[4.72, -5.04, 0.03], [5.04, -0.74, 22.9], [8.15, -4.8, 23.32], [8.23, -0.65, 23.36], [11.28, -4.9, 23.24], [10.59, -0.75, 0.02], [14.21, -4.83, 23.27], [14.55, -0.77, 22.61], [2.4, -5.01, 22.83], [1.74, -0.86, 0.12], [14.71, -5.63, 20.79], [9.77, -5.46, 20.76], [4.69, -5.9, 20.79], [12.27, -1.31, 20.73], [7.25, -1.42, 20.7], [2.27, -1.64, 20.82], [13.47, -5.75, 21.83], [8.57, -5.67, 21.83], [3.28, -5.98, 21.59], [11.27, -1.56, 21.98], [5.92, -1.59, 21.62], [0.87, -1.76, 21.62], [10.96, -4.73, 21.54], [5.82, -5.61, 21.92], [0.83, -4.96, 21.92], [8.46, -0.96, 21.65], [3.32, -1.21, 22.04], [13.46, -0.4, 21.31], [3.17, -7.26, 0.22], [3.1, -3.17, 0.22], [6.03, -7.34, 0.19], [6.08, -2.98, 0.19], [9.06, -7.19, 0.19], [9.14, -3.03, 0.22], [12.22, -7.29, 0.12], [12.11, -3.0, 0.2], [0.2, -7.35, 0.22], [0.26, -3.02, 0.2], [4.66, -2.95, 2.16], [4.66, -7.17, 2.17], [7.64, -2.94, 2.13], [7.62, -7.16, 2.13], [10.63, -2.96, 2.15], [10.64, -7.16, 2.08], [13.6, -2.96, 2.11], [13.61, -7.19, 2.14], [1.69, -2.98, 2.19], [1.69, -7.16, 2.17], [4.69, -0.84, 4.25], [4.66, -5.05, 4.23], [7.64, -0.83, 4.2], [7.66, -5.05, 4.22], [10.64, -0.83, 4.2], [10.63, -5.06, 4.19], [13.6, -0.85, 4.22], [13.61, -5.07, 4.18], [1.69, -0.85, 4.21], [1.69, -5.07, 4.22], [4.68, -7.15, 6.38], [4.67, -2.94, 6.39], [7.66, -7.15, 6.37], [7.66, -2.93, 6.37], [10.64, -7.16, 6.38], [10.63, -2.94, 6.36], [13.6, -7.18, 6.37], [13.58, -2.95, 6.32], [1.7, -7.18, 6.37], [1.72, -2.95, 6.35], [4.67, -5.04, 8.47], [4.7, -0.83, 8.39], [7.63, -5.04, 8.4], [7.68, -0.81, 8.47], [10.6, -5.04, 8.4], [10.57, -0.83, 8.42], [13.59, -5.07, 8.34], [13.65, -0.84, 8.51], [1.62, -5.08, 8.51], [1.7, -0.87, 8.56], [4.88, -2.92, 10.81], [4.72, -7.08, 10.7], [7.64, -2.85, 10.65], [7.69, -7.14, 10.97], [10.48, -2.9, 10.81], [10.68, -7.16, 10.7], [13.0, -2.97, 11.08], [12.99, -0.91, 12.66], [2.22, -2.83, 11.01], [1.74, -7.29, 10.63], [12.26, -5.04, 13.67], [7.72, -3.76, 12.2], [2.5, -4.05, 12.28], [9.37, -0.78, 12.76], [5.01, -8.11, 12.15], [14.45, -0.37, 13.3], [10.8, -6.99, 12.55], [7.27, -6.97, 12.68], [1.3, -7.12, 12.28], [10.22, -3.33, 12.65], [4.72, -2.79, 12.57], [13.26, -2.72, 12.86], [10.32, -8.22, 13.53], [6.1, -7.86, 13.36], [0.82, -7.88, 13.61], [8.77, -3.62, 13.4], [3.62, -3.62, 13.4], [13.14, -3.79, 14.09], [14.58, -4.3, 14.59], [9.4, -5.08, 13.98], [4.34, -4.91, 14.04], [11.77, -0.6, 14.06], [6.73, -0.81, 13.93], [2.07, -0.35, 14.17], [9.86, -7.48, 14.89], [5.33, -7.21, 14.63], [15.29, -6.86, 14.78], [8.09, -2.91, 14.68], [2.81, -2.85, 14.57], [12.43, -2.92, 15.25], [14.72, -5.6, 15.56], [9.51, -5.98, 15.38], [4.62, -5.91, 15.26], [12.05, -1.39, 15.54], [7.15, -1.67, 15.21], [2.26, -1.51, 15.28], [13.27, -5.89, 16.22], [8.07, -5.97, 16.06], [3.23, -6.22, 16.01], [10.65, -1.36, 16.27], [5.79, -2.09, 15.99], [0.83, -1.72, 16.02], [10.66, -5.38, 16.33], [5.59, -5.23, 16.36], [0.86, -5.23, 16.74], [8.06, -0.89, 16.3], [3.34, -1.12, 16.42], [13.27, -0.72, 16.35], [12.04, -5.53, 17.18], [6.99, -5.42, 17.12], [2.35, -5.6, 17.21], [9.38, -1.04, 17.2], [4.78, -1.41, 17.07], [14.64, -1.22, 17.1], [12.34, -4.16, 18.0], [7.46, -4.0, 17.69], [2.98, -4.23, 17.78], [9.65, -8.07, 17.96], [5.31, 0.03, 17.58], [15.18, 0.05, 17.95], [11.88, -6.73, 18.24], [6.87, -6.46, 18.35], [2.28, -6.69, 18.4], [9.29, -2.26, 18.25], [4.67, -2.37, 18.38], [14.33, -2.45, 18.09], [10.82, -7.68, 19.0], [6.05, -7.74, 18.85], [1.27, -7.75, 19.06], [8.42, -3.46, 18.88], [3.79, -3.57, 19.0], [13.46, -3.5, 18.95], [14.44, -4.65, 19.55], [9.35, -4.65, 19.41], [4.7, -4.68, 19.72], [11.57, -0.6, 19.46], [7.06, -0.39, 19.48], [2.18, -0.48, 19.72], [10.2, -6.95, 20.28], [5.0, -7.28, 20.0], [15.31, -7.01, 20.22], [7.53, -2.9, 20.09], [2.75, -3.0, 20.12], [12.79, -2.75, 20.2], [10.88, -5.14, 12.65], [3.18, -5.08, 2.18], [3.21, -0.86, 2.18], [6.17, -5.05, 2.16], [6.16, -0.84, 2.18], [9.14, -5.05, 2.15], [9.14, -0.83, 2.16], [12.12, -5.09, 2.1], [12.11, -0.83, 2.16], [0.2, -5.06, 2.12], [0.19, -0.88, 2.18], [3.19, -2.95, 4.28], [3.19, -7.16, 4.29], [6.16, -2.94, 4.27], [6.16, -7.14, 4.27], [9.14, -2.93, 4.26], [9.14, -7.15, 4.25], [12.12, -2.96, 4.23], [12.11, -7.15, 4.25], [0.2, -2.96, 4.25], [0.2, -7.17, 4.24], [3.19, -0.84, 6.34], [3.18, -5.04, 6.35], [6.18, -0.83, 6.33], [6.16, -5.03, 6.33], [9.13, -0.83, 6.32], [9.14, -5.04, 6.32], [12.11, -0.84, 6.31], [12.1, -5.06, 6.29], [0.21, -0.85, 6.29], [0.21, -5.08, 6.29], [3.2, -7.14, 8.42], [3.17, -2.95, 8.47], [6.17, -7.14, 8.43], [6.18, -2.92, 8.43], [9.13, -7.16, 8.44], [9.14, -2.91, 8.46], [12.12, -7.19, 8.44], [12.12, -2.93, 8.37], [0.25, -7.27, 8.4], [3.18, -5.18, 10.43], [3.34, -0.84, 10.39], [6.21, -5.08, 10.38], [6.19, -0.84, 10.37], [9.08, -5.11, 10.38], [9.15, -0.78, 10.54], [12.0, -5.04, 10.35], [12.08, -0.84, 10.38], [14.66, -5.57, 10.4], [15.1, -2.9, 8.29], [0.17, -3.38, 10.56]]}, "notes_on_the_results": {"doubts": ["For S in place of Rh, with one Rh vacancy, at the interface: in this narrow cell it can travel through its periodic image, by a closed row of displaced atoms or by leaving a part of itself behind, which is no lone defect's route. Such forms, and the hops whose proposed paths do so, were set aside. ", "For S in place of Rh, with one Rh vacancy, at the interface: the host can rebuild around it into a structure that is 0.31 eV lower in r²SCAN, at the relaxations' settings. That was set aside, so its forms here are only metastable, and a route through rebuilt ones might have a lower top.", "For S in place of Rh, with one Rh vacancy, at the interface: its highest hop along [1-10] moves 2 atoms at once, by 7.1 Å in all, in a cell only 8.4 Å wide, so its barrier may depend on that width."]}, "run_times": ["search for forms and paths on the learned potential PET-MAD, 2 runs (223 atoms): 2,757 to 15,744 s each on 16 vCPUs (AMD EPYC).", "force constants on the learned potential PET-MAD, from which DFT's optimiser starts, 14 runs (223 atoms): 55 to 423 s each on 8 vCPUs (AMD EPYC, Intel Xeon).", "r²SCAN relaxations of forms, paths and saddles in the DFT code, 17 runs (223 atoms): 18 to 497 s each on one H100.", "search for forms and paths on the learned potential PET-MAD, 15 runs (127 to 223 atoms): 3 to 2,634 s each on 8 vCPUs (AMD EPYC, Intel Xeon).", "r²SCAN single point, with a search for lower electronic states, in the DFT code, 19 runs (127 to 432 atoms): 34 to 127 s each on one H100.", "PBEsol stresses of the perfect crystal, for its lattice, in the DFT code (2 atoms): 10 s on 16 vCPUs (AMD EPYC).", "PBEsol single point, with a search for lower electronic states, in the DFT code, 6 runs (127 to 223 atoms): 23 to 34 s each on one H100.", "RPBE stresses of the perfect crystal, for its lattice, in the DFT code (2 atoms): 8 s on 16 vCPUs (AMD EPYC).", "RPBE single point, with a search for lower electronic states, in the DFT code, 7 runs (127 to 224 atoms): 22 to 42 s each on one H100.", "PBEsol single point, with a search for lower electronic states, in the DFT code, 2 runs (128 to 224 atoms): 127 to 582 s each on 16 vCPUs (AMD EPYC).", "RPBE single point, with a search for lower electronic states, in the DFT code, in which at least one calculation stopped for want of memory (224 atoms): 576 s on 16 vCPUs (AMD EPYC).", "r²SCAN relaxations of forms, paths and saddles in the DFT code, 5 runs (127 atoms): 339 to 992 s each on 8 vCPUs (AMD EPYC 9755).", "r²SCAN single point, with a search for lower electronic states, in the DFT code (128 atoms): 35 s on one H200.", "RPBE single point, with a search for lower electronic states, in the DFT code (128 atoms): 123 s on 16 vCPUs (AMD EPYC).", "r²SCAN relaxation (127 atoms): 99 s on 8 vCPUs (AMD EPYC).", "r²SCAN single point, with a search for lower electronic states, in the DFT code (128 atoms): 207 s on 16 vCPUs (AMD EPYC).", "r²SCAN relaxation (431 atoms): 21 s on one H100."]}